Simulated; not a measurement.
{"formula": "Co2TiGe", "space_group": "P6_3/mmc", "property": "electric field gradients and quadrupole couplings", "method": {"name": "r²SCAN", "program": "dft", "known_error": "In our tests on 74 crystals, none a known magnet or with a U, 83 quadrupole couplings lay typically 10% from the measured ones, but small ones can be far off, and in four salts with nearly degenerate d orbitals Fe's Mössbauer splittings were mostly 1.6 to 3 times too large."}, "notes": ["The gradients are for atoms at rest. Vzz is the tensor's principal value of largest size. A coupling is the size of eQVzz/h, for the isotope's tabulated quadrupole moment Q (Stone, IAEA, INDC(NDS)-0833, 2021).", "The gradients are those of the magnetic state, whose order, uneven filling of the orbitals or slight distortion can give a site a gradient or an asymmetry that the structure's symmetry forbids. Where it makes a site's atoms differ, the largest is given. An NQR line leaves out the hyperfine field of that order, which would split it.", "The remaining notes are on the crystal's structure and ground state.", "r²SCAN puts the magnetic metals Cr, Fe and Co too low in energy beside many of their compounds, so one that has been made can seem unstable, most of all where that element is among its competing phases.", "r²SCAN can give a metal moments that are too large, or that the real one lacks, and can choose the wrong order."], "caution": "Some of these results are doubtful; see the notes after them.", "structure": {"cell": {"a": 3.964, "c": 7.661}, "sites": [["Co", "4f", "1/3", "2/3", 0.5971], ["Ti", "2c", "1/3", "2/3", 0.25], ["Ge", "2a", 0, 0, 0]], "relaxed_in": "r²SCAN", "starting_structure": "a calculated one from the Open Quantum Materials Database"}, "values": {"sites": {"Co": {"Vzz_1e21_V_per_m2": -2.02, "asymmetry": 0.43, "Vzz_axis": "along c (towards a neighbouring Co)", "isotope": "59Co", "quadrupole_coupling_size_MHz": 20.5, "highest_NQR_line_MHz": 4.3}, "Ti": {"Vzz_1e21_V_per_m2": -1.39, "asymmetry": 0.19, "isotope": "49Ti", "quadrupole_coupling_size_MHz": 8.28, "highest_NQR_line_MHz": 1.77}, "Ge": {"Vzz_1e21_V_per_m2": 10.8, "asymmetry": 0.17, "isotope": "73Ge", "quadrupole_coupling_size_MHz": 51.0, "highest_NQR_line_MHz": 8.48}}}, "ground_state": {"method": "r²SCAN", "program": "dft", "energy_above_hull_meV_per_atom": 159, "magnetic_order": "antiferromagnetic"}, "notes_on_the_results": {"notes": ["By Löwdin's projections, Co's d orbitals hold 7.86 electrons, and dxy + dx²−y² − (dxz + dyz)/2 − dz² is +0.06, with z along the axis of Vzz. These counts move charge from anions to cations, so they compare only between sites with like neighbours, and to about 0.03 electron. A positive imbalance makes Vzz more positive, but uneven p orbitals, which aren't counted, often outweigh it.", "At Ti and Ge, a coarser mesh of k-points may change the gradient by up to a quarter, or by 0.04 × 10²¹ V/m² where it is small.", "The remaining notes are on the crystal's structure and ground state.", "The crystal lies 159 meV per atom above another structure of this formula, one from the Materials Project in space group Fm-3m.", "In its magnetic order, a distortion strains the crystal by up to 0.6% and shifts atoms by up to 0.02 Å, which is averaged out in the structure that is given."]}, "run_times": {"this_property": ["r²SCAN single point with electric field gradients, 2 runs (16 atoms, spin-polarised): 29 s (450 k-points) and 1.7 min (896 k-points) on 16 vCPUs.", "r²SCAN single point (16 atoms, 450 k-points, spin-polarised): 71 s on 16 vCPUs (Intel Xeon).", "Together these used 54 vCPU-minutes."]}}